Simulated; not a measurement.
{"material": "amorphous Al₀.₆Ta₀.₄O₁.₉ on Ge", "family": "amorphous insulators on silicon, germanium and other cubic channels", "design": {"channel": "Ge", "host": "Al", "guest": "Ta", "share": 0.4, "nitrogen": 0}, "what": "one cell of amorphous Al₀.₆Ta₀.₄O₁.₉", "formula": "Al23Ta15O72", "method": "Quenched from the melt with the learned potential PET-MAD, which also gave the vibrations, and relaxed with its cell in r²SCAN (our DFT code). The gap with vibrations is from one snapshot, so its difference from the gap at rest is noisy. A gap is at Γ. It passes over one filled level for every 20 anions, and up to as many empty ones that are spread over fewer than ten atoms. The optical permittivity is from r²SCAN in VASP.", "check_against_measurements": {"summary": "This method failed its check, against internal photoemission from one group on 12 channels and photoemission from seven groups on silicon. Between channels, a change in the insulator's conduction edge over the channel's valence edge was 0.68 eV off (root mean square), where 0.5 was allowed and predicting no change gives 0.70. A change of insulator was 0.69 eV off for electrons, against 0.64, and 0.87 for holes, against 0.92. Without silica, both were about twice as far off as predicting no change. Against internal photoemission, the conduction edges of insulators other than silica lay 0.5 eV too low on silicon, on average, and 0.5 eV too high on germanium. Barriers for holes were 0.7 eV too high on average, and Al₂O₃'s and HfO₂'s on silicon 0.9 to 2.3 eV too high. Nine of the alloy channels weren't compared, SiGe among them. The channel's gap, which the barrier for electrons subtracts, is unchecked, as are the density, the permittivity and the bonds.", "properties": {}}, "caveats": ["By our own rule, a cell is partly crystallised if its cations' strongest Bragg peak is over half a perfect crystal's. Glassy ones have 0.15 to 0.4 of it, and some lie between.", "The hybrid's gaps of these glasses can miss those of real films by about 2 eV either way. Silica's is 9.9 eV against a measured 8.9 (Afanas'ev and Stesmans, 2000)."], "quench_ps": 14.1, "partly_crystallised": false, "density_g_cm3": 5.059, "optical_permittivity_zz": 3.085, "gap_ev": {"r2scan": 4.205, "hse06": 5.342, "dielectric_dependent_pbe0": 6.838, "dielectric_dependent_pbe0_with_vibrations": 6.488}, "cations": {"Al": {"anions_around": 4.435, "median_bond_angstrom": 1.799}, "Ta": {"anions_around": 5.4, "median_bond_angstrom": 1.95}}, "largest_force_left_ev_angstrom": 0.026, "structure_from_learned_potential": {"lattice_angstrom": [[11.459, 0.0, 0.0], [0.0, 11.459, 0.0], [0.0, 0.0, 11.459]], "sites_fractional": [["O", 0.6951, 0.6714, 0.5561], ["Al", 0.7697, 0.1477, 0.765], ["O", 0.0687, 0.483, 0.8682], ["O", 0.9475, 0.9998, 0.5155], ["Al", 0.3312, 0.0511, 0.7598], ["O", 0.5883, 0.5258, 0.1693], ["Al", 0.4078, 0.5993, 0.6701], ["O", 0.5152, 0.1258, 0.9923], ["O", 0.6803, 0.8329, 0.3597], ["Ta", 0.9177, 0.5868, 0.902], ["O", 0.1748, 0.6831, 0.1838], ["Ta", 0.9899, 0.8421, 0.5154], ["O", 0.8975, 0.4534, 0.4964], ["Ta", 0.1062, 0.0333, 0.9508], ["O", 0.5514, 0.6615, 0.976], ["O", 0.2433, 0.5845, 0.4057], ["O", 0.4417, 0.7392, 0.589], ["Ta", 0.7906, 0.9595, 0.0003], ["Al", 0.5237, 0.179, 0.8482], ["O", 0.8204, 0.6218, 0.3149], ["O", 0.3714, 0.5385, 0.8167], ["Al", 0.8369, 0.1019, 0.5053], ["Al", 0.2118, 0.303, 0.6311], ["O", 0.0334, 0.5107, 0.2997], ["Ta", 0.717, 0.1495, 0.2622], ["O", 0.3562, 0.9671, 0.5316], ["O", 0.258, 0.1084, 0.8919], ["O", 0.2094, 0.3533, 0.7817], ["Al", 0.4658, 0.6049, 0.2343], ["Al", 0.5732, 0.3796, 0.2163], ["O", 0.2317, 0.63, 0.9643], ["O", 0.0625, 0.2088, 0.9163], ["O", 0.2819, 0.9034, 0.7458], ["O", 0.4255, 0.2893, 0.8384], ["O", 0.9682, 0.0386, 0.0453], ["Ta", 0.5197, 0.8213, 0.0502], ["O", 0.5067, 0.6722, 0.3653], ["Ta", 0.0149, 0.322, 0.8136], ["O", 0.0982, 0.0633, 0.2332], ["Al", 0.6058, 0.0623, 0.5468], ["O", 0.0244, 0.6554, 0.4967], ["Al", 0.0081, 0.3337, 0.5155], ["Ta", 0.1777, 0.1929, 0.2914], ["O", 0.4817, 0.065, 0.757], ["O", 0.7076, 0.3093, 0.2353], ["O", 0.5825, 0.9131, 0.5424], ["O", 0.7249, 0.0729, 0.1197], ["Ta", 0.4495, 0.1191, 0.1355], ["Al", 0.3447, 0.1271, 0.5204], ["O", 0.2535, 0.6533, 0.6375], ["O", 0.877, 0.4159, 0.8918], ["O", 0.4456, 0.4829, 0.5779], ["O", 0.6436, 0.4716, 0.9242], ["Al", 0.2315, 0.4945, 0.8816], ["O", 0.8553, 0.8359, 0.9196], ["O", 0.6672, 0.7414, 0.1413], ["O", 0.3476, 0.5102, 0.1887], ["O", 0.3869, 0.8217, 0.9564], ["O", 0.8711, 0.2485, 0.521], ["O", 0.264, 0.1444, 0.6553], ["O", 0.1537, 0.8472, 0.521], ["O", 0.8769, 0.1105, 0.2922], ["O", 0.932, 0.8133, 0.6639], ["Al", 0.5181, 0.5516, 0.8723], ["O", 0.8685, 0.2611, 0.7594], ["O", 0.6354, 0.9078, 0.9729], ["Al", 0.9627, 0.8266, 0.8115], ["Ta", 0.2988, 0.8364, 0.6021], ["Al", 0.326, 0.3601, 0.1315], ["O", 0.1323, 0.4338, 0.5587], ["O", 0.7038, 0.0881, 0.4228], ["O", 0.2657, 0.3815, 0.9912], ["O", 0.7358, 0.0864, 0.6323], ["O", 0.0473, 0.9586, 0.827], ["O", 0.8059, 0.0583, 0.8775], ["Al", 0.6712, 0.5922, 0.0529], ["Ta", 0.1886, 0.5383, 0.2654], ["Al", 0.1583, 0.5827, 0.5377], ["Ta", 0.4817, 0.3507, 0.4947], ["O", 0.4709, 0.3077, 0.1288], ["O", 0.4044, 0.7262, 0.1529], ["O", 0.2036, 0.3593, 0.2327], ["O", 0.6445, 0.341, 0.5042], ["O", 0.8644, 0.8928, 0.1628], ["O", 0.2937, 0.1243, 0.3737], ["O", 0.2926, 0.1811, 0.1401], ["O", 0.0286, 0.7039, 0.8738], ["O", 0.9194, 0.8206, 0.3674], ["Al", 0.7024, 0.5949, 0.6881], ["Al", 0.2879, 0.2669, 0.8867], ["Al", 0.9565, 0.0178, 0.2017], ["Ta", 0.7886, 0.7713, 0.2619], ["O", 0.0564, 0.2686, 0.6566], ["O", 0.8266, 0.6032, 0.0365], ["O", 0.559, 0.6083, 0.7371], ["O", 0.7375, 0.4428, 0.6872], ["O", 0.4605, 0.9516, 0.1414], ["O", 0.0813, 0.2518, 0.4062], ["Al", 0.9348, 0.5683, 0.4021], ["Al", 0.735, 0.379, 0.8324], ["O", 0.4955, 0.1684, 0.5268], ["O", 0.1758, 0.9011, 0.0282], ["Al", 0.7808, 0.37, 0.5554], ["O", 0.5456, 0.1365, 0.2663], ["Ta", 0.2603, 0.7544, 0.0545], ["Ta", 0.5822, 0.7618, 0.4829], ["O", 0.3204, 0.295, 0.519], ["O", 0.4846, 0.3991, 0.3416], ["O", 0.8163, 0.63, 0.786], ["O", 0.6609, 0.2416, 0.8209]]}, "structure_after_r2scan": {"lattice_angstrom": [[11.516, 0.105, 0.138], [0.105, 11.076, -0.199], [0.138, -0.199, 11.553]], "sites_fractional": [["O", 0.6863, 0.6543, 0.5617], ["Al", 0.7807, 0.1302, 0.749], ["O", 0.0742, 0.4906, 0.8803], ["O", 0.948, 0.9885, 0.4732], ["Al", 0.3193, 0.062, 0.7587], ["O", 0.5916, 0.5243, 0.17], ["Al", 0.4033, 0.5937, 0.6877], ["O", 0.5306, 0.1363, 0.9833], ["O", 0.6779, 0.8195, 0.3641], ["Ta", 0.9174, 0.6113, 0.8889], ["O", 0.1995, 0.7248, 0.2234], ["Ta", 0.9877, 0.8356, 0.5272], ["O", 0.8924, 0.4608, 0.4842], ["Ta", 0.1123, 0.0633, 0.9854], ["O", 0.5487, 0.633, 0.9749], ["O", 0.2449, 0.596, 0.4263], ["O", 0.4464, 0.729, 0.6051], ["Ta", 0.7964, 0.9461, 0.9859], ["Al", 0.5299, 0.1962, 0.8455], ["O", 0.8107, 0.5974, 0.294], ["O", 0.3566, 0.5497, 0.834], ["Al", 0.8397, 0.1002, 0.4717], ["Al", 0.204, 0.2934, 0.6243], ["O", 0.0398, 0.5463, 0.3052], ["Ta", 0.7059, 0.1394, 0.254], ["O", 0.3584, 0.9475, 0.5137], ["O", 0.2661, 0.1313, 0.8958], ["O", 0.2107, 0.3405, 0.7765], ["Al", 0.4715, 0.6129, 0.2352], ["Al", 0.5682, 0.3784, 0.2176], ["O", 0.2006, 0.6548, 0.0018], ["O", 0.0625, 0.2284, 0.9409], ["O", 0.2886, 0.9072, 0.7443], ["O", 0.4492, 0.3343, 0.8622], ["O", 0.9502, 0.034, 0.0414], ["Ta", 0.5278, 0.8021, 0.0326], ["O", 0.4991, 0.6684, 0.3737], ["Ta", 0.0236, 0.3273, 0.8189], ["O", 0.0857, 0.0963, 0.1895], ["Al", 0.61, 0.0609, 0.5408], ["O", 0.022, 0.6514, 0.5293], ["Al", 0.0012, 0.3395, 0.5163], ["Ta", 0.1753, 0.2021, 0.2862], ["O", 0.4638, 0.097, 0.7531], ["O", 0.7012, 0.302, 0.2264], ["O", 0.5839, 0.9097, 0.5546], ["O", 0.7303, 0.0468, 0.1166], ["Ta", 0.4469, 0.1223, 0.1178], ["Al", 0.3383, 0.1106, 0.5047], ["O", 0.2536, 0.6522, 0.6509], ["O", 0.8864, 0.4382, 0.8596], ["O", 0.4266, 0.4674, 0.591], ["O", 0.6567, 0.4459, 0.9254], ["Al", 0.222, 0.5278, 0.908], ["O", 0.8928, 0.8147, 0.9353], ["O", 0.6647, 0.745, 0.1367], ["O", 0.3478, 0.5253, 0.1924], ["O", 0.3862, 0.7993, 0.9537], ["O", 0.8685, 0.2487, 0.5186], ["O", 0.253, 0.1326, 0.6408], ["O", 0.1499, 0.8453, 0.5351], ["O", 0.8693, 0.1161, 0.2956], ["O", 0.9326, 0.8622, 0.6775], ["Al", 0.5078, 0.4989, 0.8754], ["O", 0.876, 0.2426, 0.7925], ["O", 0.6477, 0.8829, 0.9519], ["Al", 0.9906, 0.8475, 0.8141], ["Ta", 0.2998, 0.8284, 0.6038], ["Al", 0.3217, 0.3716, 0.1354], ["O", 0.13, 0.4284, 0.5595], ["O", 0.6948, 0.0835, 0.4108], ["O", 0.2632, 0.3998, 0.9975], ["O", 0.7465, 0.0801, 0.6116], ["O", 0.0737, 0.9748, 0.8571], ["O", 0.8061, 0.0231, 0.8518], ["Al", 0.6756, 0.5675, 0.0417], ["Ta", 0.1956, 0.566, 0.2821], ["Al", 0.1568, 0.5816, 0.5554], ["Ta", 0.4727, 0.3431, 0.4912], ["O", 0.466, 0.3145, 0.1258], ["O", 0.4216, 0.7393, 0.159], ["O", 0.2083, 0.3717, 0.2462], ["O", 0.6367, 0.3409, 0.4972], ["O", 0.8851, 0.8759, 0.1916], ["O", 0.2792, 0.1066, 0.3597], ["O", 0.289, 0.1887, 0.1304], ["O", 0.0413, 0.7007, 0.8202], ["O", 0.9005, 0.7608, 0.401], ["Al", 0.6943, 0.5853, 0.6958], ["Al", 0.3012, 0.2917, 0.8858], ["Al", 0.9486, 0.0212, 0.1969], ["Ta", 0.7834, 0.7547, 0.2565], ["O", 0.0465, 0.27, 0.6583], ["O", 0.8262, 0.6034, 0.0289], ["O", 0.5518, 0.5738, 0.7475], ["O", 0.7454, 0.4328, 0.6817], ["O", 0.4566, 0.9534, 0.1086], ["O", 0.0736, 0.2508, 0.4029], ["Al", 0.9261, 0.5943, 0.4056], ["Al", 0.7535, 0.3636, 0.8214], ["O", 0.4892, 0.1578, 0.5162], ["O", 0.1944, 0.9291, 0.0538], ["Al", 0.7741, 0.3757, 0.5387], ["O", 0.5376, 0.13, 0.2519], ["Ta", 0.2706, 0.7782, 0.0785], ["Ta", 0.5807, 0.754, 0.49], ["O", 0.3108, 0.2823, 0.5052], ["O", 0.4774, 0.3975, 0.3418], ["O", 0.8021, 0.6439, 0.7857], ["O", 0.6672, 0.2305, 0.7975]]}, "run_times": ["r²SCAN and HSE06 on the channel's crystal in our DFT code (8 atoms): 44 s on 16 vCPUs (Intel Xeon).", "melt, quench and vibrations of the glass with PET-MAD, 6 runs (110 atoms): 2,132 to 2,252 s each on 4 vCPUs (AMD EPYC).", "r²SCAN relaxation of the glass in our DFT code, 6 runs (110 atoms): 205 to 323 s each on 16 vCPUs (AMD EPYC, Intel Xeon).", "levels of the glass in our DFT code, once with HSE06 and twice with dielectric-dependent PBE0, 6 runs (110 atoms): 183 to 778 s each on 16 vCPUs (AMD EPYC, Intel Xeon).", "melt and quench of the insulator on the channel with PET-MAD, 10 runs (243 atoms): 1,032 to 1,824 s each on 16 vCPUs (AMD EPYC).", "r²SCAN relaxation of the stack in our DFT code, 10 runs (243 atoms): 218 to 941 s each on 16 vCPUs (AMD EPYC, Intel Xeon)."]}